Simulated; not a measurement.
{"formula": "SrIrPdGe2", "space_group": "I-4m2", "property": "plasma frequency and Fermi velocity", "method": {"name": "r²SCAN", "program": "The DFT code and BoltzTraP2 26.3.1", "known_error": "In our tests on 28 metals, its plasma frequencies missed the measured ones by 13% in the median and were mostly too high, most of all in the magnets Fe and FeSn, at 1.7 and 2.6 times the measured."}, "notes": ["BoltzTraP2 interpolated the bands from 180 irreducible k-points. The sums over the Fermi surface are at 300 K, without spin–orbit coupling. The plasma frequency is Drude's, unscreened. All electrons are taken to have one mean free path λ, which isn't calculated. Correlations that make electrons heavier are left out."], "structure": {"cell": {"a": 4.268, "c": 10.691}, "sites": [["Sr", "2a", 0, 0, 0], ["Ir", "2c", 0, 0.5, 0.25], ["Pd", "2d", 0, 0.5, 0.75], ["Ge", "4e", 0, 0, 0.3699]], "relaxed_in": "r²SCAN", "starting_structure": "a calculated one from the Open Quantum Materials Database"}, "values": {"plasma_frequency_eV": 4.31, "rms_fermi_velocity_1e5_m_per_s": 4.78, "resistivity_times_mean_free_path_1e-16_ohm_m2": 13.9, "lowest_plasma_frequency_eV": 3.84, "highest_plasma_frequency_eV": 4.53, "resistivity_times_mean_free_path_along_best_axis_1e-16_ohm_m2": 11.9, "resistivity_times_mean_free_path_along_worst_axis_1e-16_ohm_m2": 21.4}, "ground_state": {"method": "r²SCAN", "program": "dft", "energy_above_hull_meV_per_atom": 46, "magnetic_order": "none"}, "notes_on_the_results": {"notes": ["The plasma frequency is 4.53 eV in the ab plane and 3.84 along c, with a root mean square of 4.31. On their own k-mesh, these sums have 0.61 states per eV and atom at the Fermi level.", "The resistivity times λ is 11.9 × 10⁻¹⁶ Ω m² in the ab plane and 21.4 along c, with a harmonic mean of 13.9."]}, "run_times": {"this_property": ["r²SCAN single point with band energies, 3 runs (5 atoms, 512 k-points): from 21 s (bands at 89 k-points) to 40 s (bands at 320 k-points) on 4 vCPUs (Intel Xeon), summing to 96 s.", "BoltzTraP2, band interpolation and Boltzmann transport, 2 runs (5 atoms, 4 bands): 9 s (89 irreducible k-points) and 10 s (180 irreducible k-points) on 4 vCPUs (AMD EPYC).", "Together these used 7.7 vCPU-minutes."]}}